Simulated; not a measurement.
{"formula": "GaP", "crystal": "GaP", "space_group": "F-43m", "property": "how much a point defect lowers the lattice thermal conductivity", "of": {"defect": "O between the atoms", "charge": -2, "unpaired_electrons": 0, "masses_amu": {"O": 16.0}, "1e20_per_cm3_as_percent_of_the_atoms": 0.2}, "series": ["Defects between the atoms in GaP, at a charge of −2, as scatterers of heat", "O between the atoms in GaP, at each charge, as a scatterer of heat", "O between the atoms in different crystals, at a charge of −2, as a scatterer of heat"], "method": {"programs": "VASP 6.6.1 for the forces, phono3py 4.13 for three-phonon scattering and the Boltzmann equation, FourPhonon 1.3 for four-phonon scattering, and our own scripts for the sum over the three lowest branches, isotope scattering (by Tamura's formula), relaxations, force constants and T-matrix", "steps": ["The defect's spin and starting structure were taken from a separate search of ours in VASP, among several structures. By that search's energies in r²SCAN, set against HSE06's band edges, this is its stable charge for Fermi levels from 2.01 to 2.26 eV above the valence-band top, in a gap of 2.26 eV.", "It was relaxed in r²SCAN in supercells of 64 and 216 sites, and from r²SCAN's structure in HSE06 and in PBEsol in 64, each at that method's own lattice constants, in a uniform background charge. Since one k-point can distort a defect in the small supercell, r²SCAN relaxed it there with 4 symmetric ones, and the force that one alone then leaves was taken out of the other two methods' relaxations. Its distances and stretching constants are given for the large supercell in r²SCAN, and for the small one in the other two.", "In each of those, force constants were calculated for the guest and its first neighbours, and for any far-moved or spin-bearing atoms and their neighbours, by moves of ±0.02 Å, with symmetry used for equivalent atoms. HSE06 and PBEsol take the change from the small supercell to the large one from r²SCAN. Further out, to about 11 Å, the change in the force constants comes from the defect's strain and the pure crystal's third-order constants.", "Each phonon's rate of scattering is the T-matrix's, which holds to all orders for one defect in an endless crystal (after Mingo and others, 2010). It's averaged over the defect's orientations, multiplied by the concentration, and added to the phonon's other rates. A rate that is given for a frequency is a weighted mean over the phonons within about 12% of it, each scaled to it as the fourth power (or within about 20% and as the square, for the pure crystal's). So near a sharp resonance it can be far from the rate at that very frequency. Mass and bonds interfere, so their separate parts don't add up to the whole. A resonance here is a frequency at which one scattering channel's phase shift rises through an odd multiple of π/2, where that channel scatters as strongly as it can. It may be sharp or very broad, and is counted only if the shift goes on by at least 0.1π before it falls back. The shifts are found with the crystal's spectrum smoothed over about 0.2% of its highest frequency, so a resonance that needs a sharper feature of that spectrum, such as a flat band's edge, isn't counted. In 200 tests on coarser grids of frequencies and wavevectors, 96% gave the same result within 3%. In the others the lowest resonance moved by up to 60%, or was found on only one grid.", "The pure crystal was relaxed in each method, at 0 K and with no thermal expansion. HSE06's was relaxed in r²SCAN with the hybrid's change in the forces and stress added, as found in a supercell of 64 atoms.", "Its harmonic force constants come from moving each atom by ±0.02 Å, in r²SCAN in a supercell of 216 atoms. HSE06's and PBEsol's are those, plus the method's own difference from r²SCAN in 64 atoms. Each supercell has one k-point, away from Γ, and a cutoff of 420 eV. The host's Ga has its d shell in the PAW core. The dipoles' long-range part has VASP's Born charges in PBEsol, and the electronic permittivity in r²SCAN from our DFT code. It's multiplied by 1.02 in HSE06 and 0.89 in PBEsol, as fitted to their distant force constants.", "Its third- and fourth-order constants were fitted to the forces in small, randomly shaken supercells, in r²SCAN and in PBEsol. HSE06 has no fit of its own. It takes r²SCAN's, with the third order multiplied by 1.01, the ratio of the two methods' cubic forces in one shaken supercell.", "The conductivity is the lattice's alone, with three-phonon, four-phonon and natural isotope scattering, and is a mean over directions unless one is named. Relaxation times were summed over a mesh of 29,791 wavevectors, except in the three lowest branches, which our own script summed over 6,000 distinct ones that crowd towards Γ. There the three- and four-phonon rates are interpolated, with the three-phonon ones near Γ calculated on meshes two and four times as fine. For longer waves than were calculated, both are taken to fall as the square of the frequency. What the full solution of the Boltzmann equation adds to the relaxation times' result was taken from a mesh of 9,261 wavevectors, and the tunnelling between branches was added."], "known_error": "This method missed our pass mark against measurements at 300 K. For 11 impurities that give few free carriers, r²SCAN's added thermal resistivity is typically off by a factor of 1.6, either way, where the mark was 1.5. The worst three are off by 2.5 to 3, and the conductivity itself typically by 22%. Of 21 pairs of their samples that differ clearly, 15 are in the right order. A twelfth impurity gave no result. No interstitial is in that check. It's much worse for dopants that give free carriers. For five in Si, 3C-SiC and GaN, the measured added resistivity is typically four times r²SCAN's, and can be far more, probably because the carriers' own scattering is left out. So these values aren't those of a crystal with that many free carriers. The change in the force constants is cut off beyond the nearest atoms, in every method alike. Against r²SCAN's own forces for a frozen sound wave, on ten dopants, that put the bonds' part of the scattering off by about 10% in the middle of the acoustic band, and by a typical factor of 1.5 (2.7 at worst) at the lowest frequencies tested, either way. Against published calculations of 12 defects, r²SCAN's added resistivity is within 40% for nine. For three shallow dopants it's about two to four times smaller than theirs, which we haven't explained."}, "results": {"r²SCAN": {"mean_conductivity_at_300_K_without_free_carriers_W_per_m_K": {"pure": 103, "1e17 per cm³": 102, "1e18 per cm³": 98.8, "1e19 per cm³": 77.9, "1e20 per cm³": 39.3, "1e21 per cm³": 16.7}, "defects_per_cm3_that_lower_it_by": {"a tenth": 3e+18, "half": 4.7e+19}, "with_1e20_defects_per_cm3": {"fall_at_300_K_percent": 62, "added_thermal_resistivity_at_300_K_m_K_per_kW": 16, "conductivity_at_300_K_with_part_of_the_scattering_W_per_m_K": {"the change of the bonds alone, as if the guest had no mass": 41.2}, "other_conductivities_W_per_m_K": {"at 200 K": {"pure": 173, "with_defects": 56.3}, "at 400 K": {"pure": 71.1, "with_defects": 31.0}, "at 600 K": {"pure": 42.1, "with_defects": 22.4}, "with boundaries that limit free paths to 20 nm, at 300 K": {"pure": 8.03, "with_defects": 5.63}, "with boundaries that limit free paths to 100 nm, at 300 K": {"pure": 22.3, "with_defects": 11.3}, "with boundaries that limit free paths to 1000 nm, at 300 K": {"pure": 58.9, "with_defects": 22.0}}, "below_which_half_of_the_heat_is_carried_by_relaxation_times_at_300_K": {"frequency_THz": {"pure": 2.1}, "free_path_nm": {"pure": 770}}, "mean_scattering_rates_of_phonons_at_300_K_per_ns": {"0.5 THz": {"by_the_defects": 0.023, "by_their_bonds_alone": 0.023, "in_the_pure_crystal": 0.77}, "1 THz": {"by_the_defects": 0.42, "by_their_bonds_alone": 0.4, "in_the_pure_crystal": 5.0}, "1.5 THz": {"by_the_defects": 2.9, "by_their_bonds_alone": 2.5, "in_the_pure_crystal": 3.6}, "2 THz": {"by_the_defects": 18, "by_their_bonds_alone": 14, "in_the_pure_crystal": 3.9}, "3 THz": {"by_the_defects": 90, "by_their_bonds_alone": 89, "in_the_pure_crystal": 28}, "4 THz": {"by_the_defects": 51, "by_their_bonds_alone": 50, "in_the_pure_crystal": 160}}}, "lowest_resonance": "none up to 4.2 THz, below which over 90% of the pure crystal's heat is carried", "the_guest's_neighbours": [{"to": "4 Ga", "distance_Å": 2.04, "stretching_constant_eV_per_Å2": 2.7}, {"to": "6 P", "distance_Å": 2.87, "stretching_constant_eV_per_Å2": 2.9}], "principal_stiffnesses_against_moving_that_atom_alone_eV_per_Å2": {"O": [10.4, 10.4, 10.4]}}, "HSE06": {"mean_conductivity_at_300_K_without_free_carriers_W_per_m_K": {"pure": 113, "1e17 per cm³": 113, "1e18 per cm³": 108, "1e19 per cm³": 83.8, "1e20 per cm³": 41.7, "1e21 per cm³": 17.8}, "defects_per_cm3_that_lower_it_by": {"a tenth": 2.7e+18, "half": 4.2e+19}, "with_1e20_defects_per_cm3": {"fall_at_300_K_percent": 63, "added_thermal_resistivity_at_300_K_m_K_per_kW": 15, "conductivity_at_300_K_with_part_of_the_scattering_W_per_m_K": {"the change of the bonds alone, as if the guest had no mass": 43.8}, "other_conductivities_W_per_m_K": {"at 200 K": {"pure": 189, "with_defects": 59.8}, "at 400 K": {"pure": 78.3, "with_defects": 33.0}, "at 600 K": {"pure": 46.7, "with_defects": 23.9}, "with boundaries that limit free paths to 20 nm, at 300 K": {"pure": 8.41, "with_defects": 5.84}, "with boundaries that limit free paths to 100 nm, at 300 K": {"pure": 23.6, "with_defects": 11.7}, "with boundaries that limit free paths to 1000 nm, at 300 K": {"pure": 63.2, "with_defects": 22.8}}, "below_which_half_of_the_heat_is_carried_by_relaxation_times_at_300_K": {"frequency_THz": {"pure": 2.1}, "free_path_nm": {"pure": 840}}, "mean_scattering_rates_of_phonons_at_300_K_per_ns": {"0.5 THz": {"by_the_defects": 0.022, "by_their_bonds_alone": 0.021, "in_the_pure_crystal": 0.75}, "1 THz": {"by_the_defects": 0.4, "by_their_bonds_alone": 0.37, "in_the_pure_crystal": 4.4}, "1.5 THz": {"by_the_defects": 2.7, "by_their_bonds_alone": 2.4, "in_the_pure_crystal": 3.4}, "2 THz": {"by_the_defects": 18, "by_their_bonds_alone": 14, "in_the_pure_crystal": 3.5}, "3 THz": {"by_the_defects": 91, "by_their_bonds_alone": 90, "in_the_pure_crystal": 24}, "4 THz": {"by_the_defects": 50, "by_their_bonds_alone": 50, "in_the_pure_crystal": 120}}}, "lowest_resonance": "none up to 4.2 THz, below which over 90% of the pure crystal's heat is carried", "the_guest's_neighbours": [{"to": "4 Ga", "distance_Å": 2.05, "stretching_constant_eV_per_Å2": 2.6}, {"to": "6 P", "distance_Å": 2.87, "stretching_constant_eV_per_Å2": 3.0}], "principal_stiffnesses_against_moving_that_atom_alone_eV_per_Å2": {"O": [10.6, 10.6, 10.6]}}, "PBEsol": {"mean_conductivity_at_300_K_without_free_carriers_W_per_m_K": {"pure": 98.3, "1e17 per cm³": 97.9, "1e18 per cm³": 94.6, "1e19 per cm³": 74.9, "1e20 per cm³": 38.9, "1e21 per cm³": 16.7}, "defects_per_cm3_that_lower_it_by": {"a tenth": 3e+18, "half": 5e+19}, "with_1e20_defects_per_cm3": {"fall_at_300_K_percent": 60, "added_thermal_resistivity_at_300_K_m_K_per_kW": 16, "conductivity_at_300_K_with_part_of_the_scattering_W_per_m_K": {"the change of the bonds alone, as if the guest had no mass": 40.5}, "other_conductivities_W_per_m_K": {"at 200 K": {"pure": 168, "with_defects": 55.9}, "at 400 K": {"pure": 66.4, "with_defects": 30.5}, "at 600 K": {"pure": 38.3, "with_defects": 21.6}, "with boundaries that limit free paths to 20 nm, at 300 K": {"pure": 8.13, "with_defects": 5.72}, "with boundaries that limit free paths to 100 nm, at 300 K": {"pure": 22.0, "with_defects": 11.4}, "with boundaries that limit free paths to 1000 nm, at 300 K": {"pure": 56.3, "with_defects": 21.6}}, "below_which_half_of_the_heat_is_carried_by_relaxation_times_at_300_K": {"frequency_THz": {"pure": 2.0}, "free_path_nm": {"pure": 760}}, "mean_scattering_rates_of_phonons_at_300_K_per_ns": {"0.5 THz": {"by_the_defects": 0.029, "by_their_bonds_alone": 0.028, "in_the_pure_crystal": 0.88}, "1 THz": {"by_the_defects": 0.55, "by_their_bonds_alone": 0.52, "in_the_pure_crystal": 3.4}, "1.5 THz": {"by_the_defects": 4.0, "by_their_bonds_alone": 3.6, "in_the_pure_crystal": 3.5}, "2 THz": {"by_the_defects": 32, "by_their_bonds_alone": 25, "in_the_pure_crystal": 5.6}, "3 THz": {"by_the_defects": 86, "by_their_bonds_alone": 85, "in_the_pure_crystal": 32}, "4 THz": {"by_the_defects": 44, "by_their_bonds_alone": 44, "in_the_pure_crystal": 110}}}, "lowest_resonance": "none up to 4 THz, below which over 90% of the pure crystal's heat is carried", "the_guest's_neighbours": [{"to": "4 Ga", "distance_Å": 2.06, "stretching_constant_eV_per_Å2": 2.8}, {"to": "6 P", "distance_Å": 2.87, "stretching_constant_eV_per_Å2": 2.6}], "principal_stiffnesses_against_moving_that_atom_alone_eV_per_Å2": {"O": [9.9, 9.9, 9.9]}}}, "agreement": "At 300 K, 1e20 of these defects per cm³ lower the mean conductivity by 62% in r²SCAN, 63% in HSE06 and 60% in PBEsol. So the methods agree closely on the added resistivity, whose largest value is 1.04 times the smallest. None of them has a resonance in the range that was searched.", "structure": {"host": {"cell_in_Å": {"r²SCAN": {"a": 5.467}, "HSE06": {"a": 5.463}, "PBEsol": {"a": 5.474}}, "sites_in_r²SCAN": [["Ga", "4a", 0.0, 0.0, 0.0], ["P", "4c", 0.25, 0.25, 0.25]], "starting_structure": "a measured one from the Crystallography Open Database"}, "the_guest's_place_in_r²SCAN_as_fractions_of_the_cell": [0.25, 0.25, 0.75], "nearby_atoms_in_r²SCAN_in_Å_from_the_guest_with_x_along_a_and_y_in_the_plane_of_a_and_b": [["O", 0.0, 0.0, 0.0], ["Ga", -1.18, -1.18, 1.18], ["Ga", 1.18, 1.18, 1.18], ["Ga", -1.18, 1.18, -1.18], ["Ga", 1.18, -1.18, -1.18], ["P", 0.0, 0.0, 2.87], ["P", -2.87, 0.0, 0.0], ["P", 0.0, 2.87, 0.0], ["P", 0.0, -2.87, 0.0], ["P", 2.87, 0.0, 0.0], ["P", 0.0, 0.0, -2.87]]}, "notes": {"on all the methods": ["These values are for this defect alone, spread at random, with no clusters or precipitates. The higher concentrations may be far more than the crystal can dissolve.", "A charged defect comes with free carriers or with other defects that balance its charge, and their own scattering is left out, as is any heat that carriers conduct. For a shallow dopant, the free carriers can scatter more than the dopant does.", "The charge's pull on the ions is included only within the supercell. In 16 tests in r²SCAN, carrying it on to 11 Å by Coulomb's law typically raised the added resistivity by about 10% (from −4 to +21%), so it's probably a little low here, unless other charges screen that pull. The rates at the lowest frequencies typically rose by half, and at most nearly threefold, while some others fell. In 56 more tests it moved the lowest resonance by over 10% in about a tenth, and at most by a factor of two.", "Spin–orbit coupling is left out.", "In r²SCAN, the added resistivity at 1e20 per cm³ changes by under 0.1% without the finest mesh of wavevectors, by relaxation times.", "The pure crystal's own force constants and scattering rates were calculated once beforehand, in 113 core-hours, which the runs below leave out.", "VASP prints its BRMIX warning once in a charged cell's first, rough run, since that starts from neutral atoms' density. That one is harmless."]}, "run_times": ["r²SCAN relaxation in VASP, 2 runs (65 to 217 atoms): 441 to 1,174 s each on 32 vCPUs (AMD EPYC).", "r²SCAN relaxation in VASP (65 atoms): 72 s on 16 vCPUs (AMD EPYC).", "r²SCAN force constants in VASP (65 atoms): 653 s on 16 vCPUs (AMD EPYC).", "the change in the force constants, and the supercell's stability, 4 runs: 1 to 2 s each on 4 vCPUs (AMD EPYC, Intel Xeon).", "r²SCAN force constants in VASP, 3 runs (217 atoms): 1,384 to 1,509 s each on 32 vCPUs (AMD EPYC).", "the T-matrix, and the Boltzmann equation in phono3py, 3 runs: 277 to 312 s each on 16 vCPUs (AMD EPYC, Intel Xeon).", "the scattering's phase shifts, for any resonances, 3 runs: 75 to 105 s each on 16 vCPUs (AMD EPYC, Intel Xeon).", "HSE06 relaxation in VASP (65 atoms): 346 s on 16 vCPUs (Intel Xeon).", "HSE06 force constants in VASP (65 atoms): 2,656 s on 16 vCPUs (AMD EPYC).", "PBEsol relaxation in VASP (65 atoms): 101 s on 16 vCPUs (Intel Xeon).", "PBEsol force constants in VASP (65 atoms): 238 s on 16 vCPUs (AMD EPYC)."]}